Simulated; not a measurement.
{"film": "amorphous In–Al oxide (In:Al = 2:1)", "defect": "one added H", "series": "Added H atoms in amorphous In–Al oxide (In:Al = 2:1), from site to site", "method": "Plane-wave PAW DFT in our DFT code, at the one k-point (¼, ¼, ¼) and at the film's own fixed lattice. r²SCAN found the structures, with the middle of a smooth cutoff at 330 eV in the searches and then at 540 eV. HSE06, DD-PBE0 and HISS are single points at those structures, at 510 eV. DD-PBE0 has 1/ε∞ = 0.284 of exact exchange, by the film's calculated ε∞, and HISS is a double range-separated hybrid. An even number of electrons was relaxed without spin, and then tested for a lower magnetic state in r²SCAN, but in the hybrids only at saddles with a narrow gap. \"HSE06, relaxed\" is no single point, but has each structure converged again in HSE06. At each charge DFT relaxed starting structures about the site, and for a full shell that stayed there a learned potential proposed more. The lowest form at the site was taken, which needn't be the lowest in the cell. Where hops were searched, it then settled, step by step, into any lower minimum that it reaches with its electrons kept, either over less than 0.2 eV or, if that minimum is no hop away, by a way no higher than its lowest hop. Values are for the settled form unless they say otherwise. H was searched throughout one sphere, of radius 3.5 Å about an O, so its forms lie at different places. At +1 it's a hydroxyl. At −1 it was searched as H⁻ on metal, and separately as a hydroxyl beside two electrons that metals trap within 4.2 Å of the H, and a level takes the lower of those in each method unless it says otherwise. That second search mostly began by drawing two metals together as the O between them made way, or by making room for a lone pair on any Sn, Sb or Ge. It had no learned potential, hops or settling, so how fast its form arises is unknown, and charge 0 wasn't started from it. A hop moves an O or H by over 1.5 Å to another site, or changes what an H is bonded to. It keeps any trapped electrons at every minimum and saddle on its way, and in r²SCAN has a barrier back of at least 0.15 eV. Its barrier is r²SCAN's highest saddle over the start, with no zero-point energy or correction for images. Where it has several, those within 0.1 eV of that one were tested too, and some lower ones, as where its prefactor is large. Its rate adds the waiting time over any of them that lengthens the wait by a quarter or more in some method. An untested one may still be the slowest. A rate is along that one way, and counts no time in any minimum but the start. A hop's end may fall further. A single hop may be undone, so these aren't the activation energies of diffusion. Climbing-image nudged elastic bands (NEBs) ran towards the likeliest neighbouring minima. A saddle was sought at each hump, and any that converged was relaxed down both sides, until saddles, or NEBs with no hump, joined the two ends, or a few rounds had run. The lowest hops found are given, with each sort of end in turn. Rates are from harmonic transition-state theory with quantum modes and no thermal expansion, times Skodje and Truhlar's tunnelling factor for a parabolic barrier. A prefactor is one saddle's rate divided by exp(−barrier/kT), so it includes the zero-point energy, which the barrier leaves out. Every method's rate has r²SCAN's prefactor, in which any other mode within 15 cm⁻¹ of zero counts as 15. The modes are the whole cell's, at the lower cutoff. Structures and charges are r²SCAN's. A metal counts as bonded to O and to H within 2.65 and 2.45 Å for In and 2.35 and 2.2 Å for Al. A bond to O is broken or made if it passes that by 0.15 Å on both sides. Coordinates are in Å from the O, the vacant site, the H or the middle of two H.", "film's_making": "The film is modelled by 6 cubic and periodic cells of 150 atoms, with no surface and no hydrogen of their own. They're fully oxidised (In at +3, Al at +3), so no cation dopes them, and they have no carriers. A learned potential cooled each from a melt, at 30 K/ps from 1,900 to 700 K, at no pressure. Its cations began mixed at random, and cells so small can't show whether they would separate. r²SCAN relaxed the cells to zero pressure, though a cube keeps a shear stress, mostly of 1 to 2 GPa, and aged them: it put a vacancy (neutral, and +2) or a proton at each O, or a hydride beside each metal atom, relaxed, undid that and relaxed again, and kept forms that were over 0.04 eV lower with no O–O or metal–metal bond. A wider search can still find lower ones. A sputtered or ALD film isn't made so, and its structure may differ.", "known_errors": "A random sample of defects was repeated, across some tens of amorphous oxides of In or Sn with various other cations. At the same structures, 55 r²SCAN barriers differed in VASP by 0.04 eV (root mean square; 5% of their mean). Against the RPA at the same structures, 227 barriers differed by 14% of their mean in r²SCAN, 8% in HSE06, 7% in DD-PBE0 and 18% in HISS (root mean squares). On average r²SCAN's were 7% lower, and HISS's 7% higher. The following tests are of the same methods in amorphous In–Ga–Zn oxides, and not in this film. At 34 sites r²SCAN's search was repeated with twice the effort and another seed. Of their 50 lowest barriers, 37 stayed within 0.05 eV. The rest moved by a median of 24%, and three several-fold, mostly as the defect began in another form. At the full cutoff and with opposite finite differences, 12 hops' r²SCAN prefactors moved by 0.08 of a decade (root mean square; 20%), but the harmonic approximation itself wasn't tested. Converged again in cells eight times as large, in r²SCAN at the lower cutoff, 61 barriers moved by 0.10 eV (root mean square; 12% of their mean), and most where the defect rearranges the film widely. Nine more had saddles whose filled level lay over r²SCAN's conduction edge or within 0.3 eV of it, and at least four of those ionised. Even with their electrons kept at the defect, the nine fell by 25% on average (17% in HSE06 at those structures), and two by over 75%. ", "lab_check": "Nothing that this method gives for defects in this film has been checked against measurements. Against six measured amorphous oxides with Sn or Mg, HSE06's gaps were on average 31% too narrow, and HISS's and DD-PBE0's 12 and 15% off (root mean squares). What follows is of the same method in oxides of In, Ga and Zn alone. We found no measurement of single hops in a film, or of H⁻'s, so only H⁺'s long-range diffusion was tested. For H⁺ in crystalline In₂O₃, HSE06's diffusivity at 450 °C was 6 times the measured one, within our bar of 30 times, but its activation energy was 44% (0.21 eV) too high, which misses our bar of 25%. In amorphous InGaZnO₄, HSE06's diffusivity (a geometric mean of eight cells) was off from four measured ones by a factor of 12 (from the logarithms' root mean square), within the bar of 30, being about 12 times too low at 100 °C and 19 times too high at 400. Its activation energy was 54% (0.44 eV) over the slope through those four, which misses the bar of 25%, and the other methods' were 46 to 68% over. The search was widened after the first comparison, in which HSE06 had a factor of 14 and 61%. The four are from one study, by way of a later paper's figure, of films rich in H whose ratio we took to be 1:1:1, and don't lie on one line: deuterium's slope up to 200 °C is 0.89 eV, and H's from 300 °C is 1.29. In crystalline ZnO, where we set no bar as measured slopes disagree, HSE06's diffusivity at 300 °C was about 85 times two measured ones, which traps may lower. Models of films' anneals and transistors' drift that were built on like calculations have missed their tests against measurements.", "cell": {"atoms": "In40 Al20 O90", "side_Å": 12.38, "film's_density_g/cm³": 5.73}, "site": "cell 2, site 83, an O that was chosen at random, apart from its cell's others", "charges": [{"charge": "+1", "start": {"hydrogen_is": "a hydroxyl", "hydrogen": [{"nearest_O_Å": 0.983, "next_O_Å": 1.75, "between_those_O_Å": 2.7, "nearest_O's_metals": "In at 2.16 Å (5 O), In at 2.22 Å (5 O), In at 2.37 Å (6 O)", "Bader_charge_e": 0.62}]}, "search": "14 relaxations at neighbouring places, 19 NEBs and 21 saddles", "hops": [{"hop": "the proton moves to another O", "saddles_on_the_way": 2, "at_the_highest": "H turns on its O", "H_moves_Å": [2.94], "film's_change": {"furthest_move": "In by 0.73 Å", "move_over_0.5_Å": "1 In and 1 O", "bonds_broken": "1 In–O", "bonds_made": "1 In–O and 1 Al–O"}, "saddle": {"its_unstable_mode_moves_most": "H", "hydrogen": [{"nearest_O_Å": 0.967, "next_O_Å": 2.01, "between_those_O_Å": 2.71, "nearest_O's_metals": "Al at 1.79 Å (4 O), Al at 1.80 Å (4 O)", "Bader_charge_e": 0.6}], "atoms_within_3.5_Å_of_the_moving_H_xyz": "H 0.00 0.00 0.00; O 0.21 -0.90 -0.29; O -0.68 1.52 -1.13; O -0.71 0.36 2.10; Al -0.31 -2.10 0.92; Al 1.79 -1.09 -1.14; In -1.10 2.08 0.93; In -2.20 -0.26 -1.33; In 1.57 1.88 -1.01; O 1.70 0.23 -2.24; O -2.78 0.71 0.45; O -2.04 -2.01 0.78; O 0.98 -1.98 2.05; O 3.03 -0.68 0.03; O 0.72 3.14 0.44; O -1.13 -1.79 -2.64", "imaginary_wavenumber_cm⁻¹": 414}, "end": {"hydrogen_is": "a hydroxyl", "hydrogen": [{"nearest_O_Å": 1.011, "next_O_Å": 1.64, "between_those_O_Å": 2.59, "nearest_O's_metals": "Al at 1.82 Å (4 O), Al at 1.82 Å (4 O), In at 2.64 Å (6 O)", "Bader_charge_e": 0.62}]}, "end_over_the_start_eV": {"r²SCAN": 0.66, "HSE06": 0.66, "DD-PBE0": 0.68, "HISS": 0.75, "HSE06, relaxed": 0.67}, "barrier_eV": {"r²SCAN": 0.82, "HSE06": 0.83, "DD-PBE0": 0.85, "HISS": 0.91, "HSE06, relaxed": 0.84}, "barrier's_range_across_methods": {"eV": 0.09, "percent_of_their_mean": 11}, "zero-point_change_eV": -0.03, "rates": {"100 °C": {"prefactor_THz": 3.5, "log10_of_the_rate_per_second": {"r²SCAN": 1.4, "HSE06": 1.3, "DD-PBE0": 1.1, "HISS": 0.2, "HSE06, relaxed": 1.2}, "range_in_decades": 1.2, "H's_rate_over_D's": 1.4}, "250 °C": {"prefactor_THz": 3.1, "log10_of_the_rate_per_second": {"r²SCAN": 4.6, "HSE06": 4.5, "DD-PBE0": 4.3, "HISS": 3.7, "HSE06, relaxed": 4.4}, "range_in_decades": 0.9, "H's_rate_over_D's": 1.3}, "400 °C": {"prefactor_THz": 3.0, "log10_of_the_rate_per_second": {"r²SCAN": 6.3, "HSE06": 6.3, "DD-PBE0": 6.1, "HISS": 5.7, "HSE06, relaxed": 6.2}, "range_in_decades": 0.7, "H's_rate_over_D's": 1.3}}}, {"hop": "the proton moves to another O", "saddles_on_the_way": 1, "H_moves_Å": [2.41], "film's_change": {"furthest_move": "O by 0.96 Å", "move_over_0.5_Å": "3 O and 2 In", "bonds_broken": "2 In–O and 1 Al–O", "bonds_made": "2 In–O and 1 Al–O"}, "saddle": {"its_unstable_mode_moves_most": "H", "hydrogen": [{"nearest_O_Å": 1.129, "next_O_Å": 1.37, "between_those_O_Å": 2.48, "nearest_O's_metals": "In at 2.15 Å (5 O), In at 2.15 Å (6 O), In at 2.24 Å (5 O)", "Bader_charge_e": 0.61}], "atoms_within_3.5_Å_of_the_moving_H_xyz": "H 0.00 0.00 0.00; O 0.91 0.65 -0.18; O -1.01 -0.78 0.50; In 1.72 -0.89 1.23; O 0.56 0.36 2.42; In -2.41 0.30 -0.63; In 0.39 2.32 1.07; O 1.38 -2.25 -0.34; O -1.22 0.62 -2.32; O -1.72 2.22 0.52; In 1.71 0.80 -2.16; In -1.30 -0.68 2.62", "imaginary_wavenumber_cm⁻¹": 492}, "end": {"hydrogen_is": "a hydroxyl", "hydrogen": [{"nearest_O_Å": 1.001, "next_O_Å": 1.68, "between_those_O_Å": 2.68, "nearest_O's_metals": "In at 2.15 Å (5 O), In at 2.22 Å (6 O), In at 2.57 Å (6 O)", "Bader_charge_e": 0.61}]}, "end_over_the_start_eV": {"r²SCAN": 0.57, "HSE06": 0.62, "DD-PBE0": 0.64, "HISS": 0.7, "HSE06, relaxed": 0.63}, "barrier_eV": {"r²SCAN": 0.89, "HSE06": 0.92, "DD-PBE0": 0.93, "HISS": 0.99, "HSE06, relaxed": 0.92}, "barrier's_range_across_methods": {"eV": 0.1, "percent_of_their_mean": 11}, "zero-point_change_eV": -0.1, "rates": {"100 °C": {"prefactor_THz": 190.0, "log10_of_the_rate_per_second": {"r²SCAN": 2.2, "HSE06": 1.9, "DD-PBE0": 1.7, "HISS": 0.9, "HSE06, relaxed": 1.8}, "range_in_decades": 1.3, "H's_rate_over_D's": 2.8}, "250 °C": {"prefactor_THz": 85.0, "log10_of_the_rate_per_second": {"r²SCAN": 5.3, "HSE06": 5.1, "DD-PBE0": 4.9, "HISS": 4.4, "HSE06, relaxed": 5.0}, "range_in_decades": 1.0, "H's_rate_over_D's": 2.1}, "400 °C": {"prefactor_THz": 54.0, "log10_of_the_rate_per_second": {"r²SCAN": 7.1, "HSE06": 6.9, "DD-PBE0": 6.8, "HISS": 6.3, "HSE06, relaxed": 6.8}, "range_in_decades": 0.7, "H's_rate_over_D's": 1.8}}}, {"hop": "the proton moves to another O", "saddles_on_the_way": 1, "H_moves_Å": [2.53], "film's_change": {"furthest_move": "In by 0.70 Å", "move_over_0.5_Å": "1 In and 1 O", "bonds_broken": "1 In–O", "bonds_made": "1 In–O and 1 Al–O"}, "saddle": {"its_unstable_mode_moves_most": "H", "hydrogen": [{"nearest_O_Å": 1.167, "next_O_Å": 1.29, "between_those_O_Å": 2.37, "nearest_O's_metals": "In at 2.17 Å (5 O), In at 2.20 Å (6 O), In at 2.23 Å (5 O)", "Bader_charge_e": 0.58}], "atoms_within_3.5_Å_of_the_moving_H_xyz": "H 0.00 0.00 0.00; O -1.08 -0.19 -0.39; O 0.79 0.66 0.78; In -0.56 1.98 -0.26; In -0.71 -1.80 1.06; O 0.10 -1.03 -2.75; O -1.38 -0.48 2.56; O 0.67 2.13 -1.93; O 1.40 -1.92 1.82; In 0.33 0.78 2.91; O 0.24 -3.05 -0.54; In -1.97 -0.78 -2.28; O 3.03 -0.91 -0.10; In 3.01 0.71 1.16; Al 0.91 -2.48 -2.10", "imaginary_wavenumber_cm⁻¹": 1027}, "end": {"hydrogen_is": "a hydroxyl", "hydrogen": [{"nearest_O_Å": 1.008, "next_O_Å": 1.58, "between_those_O_Å": 2.52, "nearest_O's_metals": "In at 2.21 Å (5 O), In at 2.21 Å (6 O), In at 2.25 Å (7 O)", "Bader_charge_e": 0.6}]}, "end_over_the_start_eV": {"r²SCAN": 0.11, "HSE06": 0.09, "DD-PBE0": 0.1, "HISS": 0.14, "HSE06, relaxed": 0.11}, "barrier_eV": {"r²SCAN": 0.95, "HSE06": 0.95, "DD-PBE0": 0.97, "HISS": 1.03, "HSE06, relaxed": 0.97}, "barrier's_range_across_methods": {"eV": 0.08, "percent_of_their_mean": 8}, "zero-point_change_eV": -0.1, "rates": {"100 °C": {"prefactor_THz": 50.0, "log10_of_the_rate_per_second": {"r²SCAN": 0.9, "HSE06": 0.8, "DD-PBE0": 0.6, "HISS": -0.2, "HSE06, relaxed": 0.6}, "range_in_decades": 1.1, "H's_rate_over_D's": 4.7}, "250 °C": {"prefactor_THz": 14.0, "log10_of_the_rate_per_second": {"r²SCAN": 4.0, "HSE06": 4.0, "DD-PBE0": 3.8, "HISS": 3.2, "HSE06, relaxed": 3.8}, "range_in_decades": 0.8, "H's_rate_over_D's": 2.9}, "400 °C": {"prefactor_THz": 7.9, "log10_of_the_rate_per_second": {"r²SCAN": 5.8, "HSE06": 5.8, "DD-PBE0": 5.6, "HISS": 5.2, "HSE06, relaxed": 5.6}, "range_in_decades": 0.6, "H's_rate_over_D's": 2.3}}}]}, {"charge": "−1", "start": {"hydrogen_is": "H on metal", "hydrogen": [{"nearest_O_Å": 2.433, "its_metals": "In at 1.74 Å (4 O), In at 2.44 Å (5 O)", "Bader_charge_e": -0.39}]}, "search": "40 relaxations at neighbouring places, 13 NEBs and 18 saddles", "ionising": "It can give electrons to the conduction band, as it becomes a hydroxyl. In r²SCAN the lowest such way found has its top 1.03 eV over the start. That is only an upper bound, and has no rate, since the band lies well over its true edge at this k-point. That way is lower than any hop that was found at this charge, so in r²SCAN it would probably ionise first.", "hops": [{"hop": "H moves among the metals", "saddles_on_the_way": 1, "H_moves_Å": [3.18], "film's_change": {"furthest_move": "O by 1.38 Å", "move_over_0.5_Å": "6 O", "bonds_broken": "3 In–O and 1 Al–O", "bonds_made": "5 In–O and 1 Al–O"}, "saddle": {"its_unstable_mode_moves_most": "H", "hydrogen": [{"nearest_O_Å": 2.258, "its_metals": "In at 1.80 Å (4 O), In at 2.13 Å (5 O)", "Bader_charge_e": -0.41}], "atoms_within_3.5_Å_of_the_moving_H_xyz": "H 0.00 0.00 0.00; In 1.80 0.16 -0.03; In -0.96 -0.98 -1.64; O -2.19 0.35 -0.45; O -0.14 0.52 2.33; O 1.25 -0.88 -1.88; In -1.64 1.43 1.30; O 1.85 -1.47 1.34; O -0.68 2.74 -0.11; O 1.66 1.74 -1.59; O -0.82 -2.03 1.95; Al 0.63 -1.15 2.66; O -0.78 0.69 -2.92; In -1.96 2.05 -1.79; Al 1.29 0.62 -3.09; O 0.16 -3.31 -0.84", "imaginary_wavenumber_cm⁻¹": 128}, "end": {"hydrogen_is": "H on metal", "hydrogen": [{"nearest_O_Å": 2.249, "its_metals": "In at 1.69 Å (4 O), In at 2.39 Å (5 O)", "Bader_charge_e": -0.35}]}, "end_over_the_start_eV": {"r²SCAN": 0.7, "HSE06": 0.71, "DD-PBE0": 0.73, "HISS": 0.81}, "barrier_eV": {"r²SCAN": 1.13, "HSE06": 1.19, "DD-PBE0": 1.22, "HISS": 1.36, "HSE06, relaxed": 1.2}, "barrier's_range_across_methods": {"eV": 0.24, "percent_of_their_mean": 19}, "zero-point_change_eV": -0.03, "rates": {"100 °C": {"prefactor_THz": 30.0, "log10_of_the_rate_per_second": {"r²SCAN": -1.7, "HSE06": -2.6, "DD-PBE0": -3.0, "HISS": -4.9, "HSE06, relaxed": -2.7}, "range_in_decades": 3.2, "H's_rate_over_D's": 1.1}, "250 °C": {"prefactor_THz": 26.0, "log10_of_the_rate_per_second": {"r²SCAN": 2.6, "HSE06": 2.0, "DD-PBE0": 1.6, "HISS": 0.3, "HSE06, relaxed": 1.9}, "range_in_decades": 2.3, "H's_rate_over_D's": 1.1}, "400 °C": {"prefactor_THz": 24.0, "log10_of_the_rate_per_second": {"r²SCAN": 5.0, "HSE06": 4.5, "DD-PBE0": 4.2, "HISS": 3.2, "HSE06, relaxed": 4.4}, "range_in_decades": 1.8, "H's_rate_over_D's": 1.1}}, "notes": ["At the end, relaxing in HSE06 led to another structure, with a move of 2.1 Å, so that has no value."]}]}], "note_on_the_runs": "A run of rough relaxations has up to four, with the time of all and the steps of the longest.", "run_times": ["rough r²SCAN relaxations of a search, in our DFT code, 15 runs (151 atoms): 133 to 1,135 s each on 4 vCPUs (AMD EPYC, AMD EPYC 9755, Intel Xeon).", "rough r²SCAN bands, with their saddles and descents, in our DFT code, 32 runs (151 atoms): 156 to 2,310 s each on 4 vCPUs (AMD EPYC, AMD EPYC 9755, Intel Xeon).", "r²SCAN saddle search and single point, in our DFT code, 5 runs (151 atoms): 194 to 259 s each on 8 vCPUs (AMD EPYC 9755).", "single points in HSE06, DD-PBE0, HISS, with the search for lower states, in our DFT code, 8 runs (151 atoms): 36 to 53 s each on one H100.", "HSE06 saddle search and single point, in our DFT code, 4 runs (151 atoms): 24 to 33 s each on one H100.", "r²SCAN relaxation and single point, in our DFT code, 4 runs (151 atoms): 194 to 224 s each on 8 vCPUs (AMD EPYC 9755).", "HSE06 relaxation and single point, in our DFT code, 4 runs (151 atoms): 20 to 33 s each on one H100.", "the whole cell's rough r²SCAN force constants, by finite differences, in our DFT code, 6 runs (151 atoms): 123 to 160 s each on one H100."]}